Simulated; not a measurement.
{"formula": "La5AgS8", "space_group": "I-4", "property": "infrared spectrum", "method": {"name": "r²SCAN, from the harmonic vibrations at Γ and the Born charges", "program": "dft", "known_error": "In our tests of r²SCAN on 200 measured infrared and Raman lines of 41 crystals, half of the frequencies were within 1.6% and nine in ten within 7%, soft ones worst, but no intensity was compared with a measurement."}, "notes": ["By symmetry, the optical modes are 9A, seen in Raman spectra alone; and 10B + 10E, seen in both Raman and infrared spectra.", "Only a few kinds of bond are examined in naming a mode's motion, so it may also stretch others.", "The lines are at their harmonic, transverse frequencies. Stability away from Γ wasn't calculated. Intensities are areas, averaged over directions and for a mole of the formula as it's written. A relative one has the largest as 100, and is null where symmetry forbids the line. Brackets give the direction of the field that is absorbed. Only the main shares of the kinetic energy are given.", "The remaining notes are on the crystal's structure and ground state.", "r²SCAN puts Cu's and Ag's filled d levels too high, so such a compound's gap is typically 0.6 to 1.1 eV too narrow, and can close."], "caution": "Some of these results are doubtful; see the notes after them.", "structure": {"cell": {"a": 8.705, "c": 8.793}, "sites": [["Ag", "2a", 0, 0, 0], ["La", "2c", 0, 0.5, 0.25], ["La", "8g", 0.1331, 0.2508, 0.6322], ["S", "8g", 0.0677, 0.319, 0.9534], ["S", "8g", 0.0773, 0.1829, 0.3165]], "relaxed_in": "r²SCAN", "starting_structure": "a calculated one from the Materials Project"}, "values": {"infrared_active_lines": 20, "strongest_line_cm-1": 191, "its_intensity_km_per_mol": 2180, "total_intensity_km_per_mol": 7763, "highest_polar_longitudinal_frequency_cm-1": 300, "lines": [{"frequency_cm-1": 17, "symmetry": "B (∥ c)", "relative_intensity": 0, "raman_active": true, "kinetic_energy": "Ag 87%"}, {"frequency_cm-1": 35, "symmetry": "E (⊥ c)", "relative_intensity": 3, "raman_active": true, "kinetic_energy": "Ag 88%"}, {"frequency_cm-1": 74, "symmetry": "A", "relative_intensity": null, "raman_active": true, "kinetic_energy": "La 98%"}, {"frequency_cm-1": 79, "symmetry": "B (∥ c)", "relative_intensity": 0, "raman_active": true, "kinetic_energy": "La 90%"}, {"frequency_cm-1": 84, "symmetry": "E (⊥ c)", "relative_intensity": 3, "raman_active": true, "kinetic_energy": "La 91%"}, {"frequency_cm-1": 88, "symmetry": "A", "relative_intensity": null, "raman_active": true, "kinetic_energy": "La 85%"}, {"frequency_cm-1": 102, "symmetry": "B (∥ c)", "relative_intensity": 0, "raman_active": true, "kinetic_energy": "La 97%"}, {"frequency_cm-1": 105, "symmetry": "E (⊥ c)", "relative_intensity": 24, "raman_active": true, "kinetic_energy": "S 56%, La 44%"}, {"frequency_cm-1": 113, "symmetry": "B (∥ c)", "relative_intensity": 2, "raman_active": true, "kinetic_energy": "S 56%, La 43%"}, {"frequency_cm-1": 126, "symmetry": "E (⊥ c)", "relative_intensity": 34, "raman_active": true, "kinetic_energy": "La 66%, S 33%"}, {"frequency_cm-1": 135, "symmetry": "A", "relative_intensity": null, "raman_active": true, "kinetic_energy": "La 86%"}, {"frequency_cm-1": 144, "symmetry": "E (⊥ c)", "relative_intensity": 5, "raman_active": true, "kinetic_energy": "La 61%, S 39%"}, {"frequency_cm-1": 144, "symmetry": "B (∥ c)", "relative_intensity": 15, "raman_active": true, "kinetic_energy": "La 53%, S 47%"}, {"frequency_cm-1": 162, "symmetry": "A", "relative_intensity": null, "raman_active": true, "kinetic_energy": "S 83%, La 17%"}, {"frequency_cm-1": 180, "symmetry": "A", "relative_intensity": null, "raman_active": true, "kinetic_energy": "S 97%", "motion": "stretches La–S"}, {"frequency_cm-1": 183, "symmetry": "E (⊥ c)", "relative_intensity": 44, "raman_active": true, "kinetic_energy": "S 84%, La 16%", "motion": "stretches La–S"}, {"frequency_cm-1": 188, "symmetry": "E (⊥ c)", "relative_intensity": 88, "raman_active": true, "kinetic_energy": "S 66%, La 34%", "motion": "stretches La–S"}, {"frequency_cm-1": 191, "symmetry": "B (∥ c)", "relative_intensity": 100, "raman_active": true, "kinetic_energy": "S 65%, La 35%", "motion": "stretches La–S"}, {"frequency_cm-1": 204, "symmetry": "B (∥ c)", "relative_intensity": 0, "raman_active": true, "kinetic_energy": "S 95%", "motion": "stretches La–S"}, {"frequency_cm-1": 209, "symmetry": "E (⊥ c)", "relative_intensity": 25, "raman_active": true, "kinetic_energy": "S 89%", "motion": "stretches La–S"}, {"frequency_cm-1": 217, "symmetry": "A", "relative_intensity": null, "raman_active": true, "kinetic_energy": "S 93%", "motion": "stretches La–S"}, {"frequency_cm-1": 228, "symmetry": "B (∥ c)", "relative_intensity": 2, "raman_active": true, "kinetic_energy": "S 99%", "motion": "stretches La–S"}, {"frequency_cm-1": 231, "symmetry": "E (⊥ c)", "relative_intensity": 4, "raman_active": true, "kinetic_energy": "S 97%", "motion": "stretches La–S"}, {"frequency_cm-1": 241, "symmetry": "A", "relative_intensity": null, "raman_active": true, "kinetic_energy": "S 96%"}, {"frequency_cm-1": 246, "symmetry": "B (∥ c)", "relative_intensity": 0, "raman_active": true, "kinetic_energy": "S 99%", "motion": "stretches La–S"}, {"frequency_cm-1": 256, "symmetry": "A", "relative_intensity": null, "raman_active": true, "kinetic_energy": "S 100%", "motion": "stretches La–S"}, {"frequency_cm-1": 277, "symmetry": "A", "relative_intensity": null, "raman_active": true, "kinetic_energy": "S 100%", "motion": "stretches La–S"}, {"frequency_cm-1": 284, "symmetry": "E (⊥ c)", "relative_intensity": 3, "raman_active": true, "kinetic_energy": "S 99%", "motion": "stretches La–S"}, {"frequency_cm-1": 288, "symmetry": "B (∥ c)", "relative_intensity": 0, "raman_active": true, "kinetic_energy": "S 100%", "motion": "stretches La–S"}]}, "ground_state": {"method": "r²SCAN", "program": "dft", "energy_above_hull_meV_per_atom": 28, "magnetic_order": "none"}, "notes_on_the_results": {"notes": ["The second strongest line, at 188 cm⁻¹, is 88% as strong as the strongest, so a small error could make them change places.", "The Born charges, as means over directions and each element's atoms, are 1.50 for Ag, 4.18 for La and −2.80 for S. A line's dipole needn't follow from the mean Born charges, since their principal values run from −3.34 to −2.14 for S.", "The lowest vibration at Γ, at 17 cm⁻¹, is too near zero to tell whether the crystal would distort."]}, "run_times": {"this_property": ["r²SCAN DFPT Γ-point phonons, permittivity and Born charges with their ground state (14 atoms, 45 k-points, further k-points of its own for the field's response): 84 s on 4 vCPUs (AMD EPYC 9R45).", "r²SCAN DFPT Γ-point phonons with their ground state (14 atoms, 192 k-points): 4.8 min on 16 vCPUs (AMD EPYC).", "Together these used 83 vCPU-minutes."]}}